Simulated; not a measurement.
{"formula": "Ba2Lu2O5", "space_group": "P4/mmm", "property": "Seebeck coefficient against doping and temperature", "of": {"carriers": "electrons"}, "method": {"name": "Boltzmann equation at a constant relaxation time, on HSE06's bands with spin–orbit coupling", "program": "The DFT code and BoltzTraP2 26.3.1", "known_error": "In our only tests with gaps over 1 eV in r²SCAN, on three oxides and TiCoSb, whose gaps reach 2.2 eV, it fell short of all 14 measured coefficients, typically by a third. Our tests had bands that were fitted to HSE06's levels at fewer k-points. Our checks add no k-points between the lines that a note describes, so a value can occasionally be off by several times what they show, above all where many bands cross near an edge, as in a supercell."}, "notes": ["Each mass is that of one parabolic band with as many electrons and the same conductivity or Seebeck coefficient.", "The values without an axis are for grains of all orientations side by side.", "While one sign of carrier conducts, the coefficient depends on how the relaxation time changes with energy, and not on its length. The second set of values has scattering in proportion to the density of states, which in doped crystals missed measurements by more, nearly always falling short, and sometimes had the wrong sign.", "The highest power factor is sought among the dopings of 10¹⁷ to 10²¹ per cm³ that give the coefficient the carriers' own sign, and leave the Fermi level within 0.5 eV of the gap.", "Doping only moves the Fermi level in the static crystal's bands, which is crude at 10²¹ per cm³. Phonon drag and polarons are left out, and whether the crystal can be so doped or so heated isn't calculated.", "The remaining notes are on the crystal's structure and ground state.", "The gap in r²SCAN is typically 20 to 30% too narrow, by our tests."], "caution": "The crystal's structure or ground state is in some doubt; see the notes after the results.", "structure": {"cell": {"a": 4.307, "c": 8.331}, "sites": [["Ba", "1a", 0, 0, 0], ["Ba", "1b", 0, 0, 0.5], ["Lu", "2h", 0.5, 0.5, 0.2465], ["O", "1c", 0.5, 0.5, 0], ["O", "4i", 0, 0.5, 0.2869]], "relaxed_in": "r²SCAN", "starting_structure": "a calculated one from the Open Quantum Materials Database"}, "values": {"net_doping_per_cm3": [1e+18, 1e+19, 1e+20, 1e+21], "seebeck_coefficient_microvolt_per_K": {"300 K": [-447, -254, -93, -24], "600 K": [-538, -342, -159, -49], "900 K": [-593, -396, -207, -74]}, "seebeck_coefficient_with_scattering_by_density_of_states_microvolt_per_K": {"300 K": [-402, -210, -62, -11], "600 K": [-488, -292, -114, -21], "900 K": [-538, -341, -154, -35]}, "seebeck_coefficient_by_axis_microvolt_per_K": {"a": {"300 K": [-449, -256, -95, -29], "600 K": [-543, -346, -165, -56], "900 K": [-602, -404, -216, -81]}, "c": {"300 K": [-444, -250, -88, -4], "600 K": [-529, -332, -147, -22], "900 K": [-575, -377, -186, -46]}}, "conductivity_over_relaxation_time_1e18_per_ohm_m_s": {"300 K": [0.039, 0.39, 3.8, 28], "600 K": [0.038, 0.37, 3.6, 28], "900 K": [0.036, 0.36, 3.5, 28]}, "conductivity_over_relaxation_time_by_axis_1e18_per_ohm_m_s": {"a": {"300 K": [0.038, 0.38, 3.7, 34], "600 K": [0.037, 0.37, 3.6, 33], "900 K": [0.036, 0.36, 3.6, 33]}, "c": {"300 K": [0.042, 0.42, 3.9, 17], "600 K": [0.039, 0.38, 3.6, 17], "900 K": [0.034, 0.34, 3.2, 17]}}, "fermi_level_above_the_conduction_band_bottom_eV": {"300 K": [-0.07, 0.0, 0.1, 0.44], "600 K": [-0.19, -0.07, 0.08, 0.43], "900 K": [-0.34, -0.16, 0.04, 0.42]}, "conductivity_mass_in_electron_masses": {"300 K": [0.72, 0.72, 0.75, 1.0], "600 K": [0.75, 0.75, 0.78, 1.0], "900 K": [0.79, 0.79, 0.82, 1.0]}, "seebeck_mass_in_electron_masses": {"300 K": [0.7, 0.7, 0.71, 0.79], "600 K": [0.71, 0.71, 0.71, 0.83], "900 K": [0.72, 0.72, 0.73, 0.85]}, "highest_power_factor_over_relaxation_time_1e10_W_per_m_K2_s": {"300 K": 3.4, "600 K": 9.3, "900 K": 17}, "doping_at_that_power_factor_per_cm3": {"300 K": 5e+19, "600 K": 1e+20, "900 K": 3e+20}, "seebeck_coefficient_at_that_power_factor_microvolt_per_K": {"300 K": -136, "600 K": -138, "900 K": -137}, "gap_of_these_bands_eV": 3.43}, "ground_state": {"method": "r²SCAN", "program": "dft", "energy_above_hull_meV_per_atom": 68, "magnetic_order": "none"}, "notes_on_the_results": {"notes": ["HSE06's levels were calculated at every k-point. A rough fit to them, from r²SCAN's bands, served only to choose the first of those k-points.", "The bands have a gap of 3.43 eV, against a gap of 2.18 eV in r²SCAN with spin–orbit coupling.", "Within 0.3 eV of their bottom, the conduction bands have minima at M (one valley). Valleys with a barrier of under 15 meV between them count as one. Where two bands cross, the interpolation can make the crossing look like a valley.", "The sums count the calculated bands' states within 1.2 eV of the band edges, with BoltzTraP2's limit on the Fermi function's argument (fd._FD_XMAX) set to 60. For the second set, our script finds the mean squared velocity at each energy in bins of 0.005 meV, on up to eight randomly shifted k-meshes.", "BoltzTraP2 interpolated the bands from 314 k-points that symmetry leaves distinct, and misses further points near the edges by about 1 meV. The crystal's lattice planes lie up to 8.3 Å apart, so each k-point near a band edge was put on a line of 12 across the zone, at right angles to those planes. As a check, the sums were repeated with lines of half as many, and with a Fourier series that is smoother from one line to the next, each time with other random shifts. That changes the given tables of Seebeck coefficients and conductivities by 1% or less, with a coefficient's size taken as at least 86 μV/K and at most 500.", "The remaining notes are on the crystal's structure and ground state.", "Another structure of this formula, one built by analogy in space group Pbam, lies 38 meV per atom below the crystal."]}, "run_times": {"this_property": ["r²SCAN+SOC single point with band energies, 3 runs (9 atoms, 64 k-points): from 11 s (bands at 40 k-points) to 19 s (bands at 99 k-points) on 16 vCPUs (AMD EPYC), summing to 42 s.", "r²SCAN+SOC single point with band energies, 2 runs (9 atoms, 64 k-points): 17 s (bands at 3 k-points) and 19 s (bands at 10 k-points) on 4 vCPUs (AMD EPYC).", "Gaussian-process model of a hybrid's correction to the bands, 4 runs: 1 to 2 s each on 4 vCPUs (AMD EPYC), summing to 7 s.", "HSE06+SOC single point with band energies, 3 runs (9 atoms, 32 k-points, light settings): from 48 s (bands at 13 k-points) to 66 s (bands at 18 k-points) on 16 vCPUs (AMD EPYC), summing to 2.8 min.", "HSE06+SOC single point with band energies, 3 runs (9 atoms, 32 k-points, light settings): from 6.2 min (bands at 89 k-points) to 20 min (bands at 164 k-points) on 16 vCPUs (Intel Xeon), summing to 34 min.", "BoltzTraP2, band interpolation and Boltzmann transport, 3 runs (9 atoms, 8 bands): from 20 s (314 irreducible k-points) to 26 s (171 irreducible k-points) on 4 vCPUs (AMD EPYC), summing to 66 s.", "BoltzTraP2, band interpolation and search for valleys (9 atoms, 8 bands, 133 irreducible k-points): 5 s on 4 vCPUs (AMD EPYC).", "Together these used 10 vCPU-hours."]}}